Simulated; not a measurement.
{"formula": "Li3N", "space_group": "P6/mmm", "property": "an insulator's gap by GW with its levels iterated, and r²SCAN's screening held", "method": {"name": "evGW₀, starting from the crystal as relaxed in r²SCAN", "program": "VASP 6.6.1; our DFT code", "as_run": ["evGW₀, by VASP on top of our DFT code's G₀W₀, on the structure that r²SCAN relaxed in our DFT code, without spin–orbit coupling or phonons. The levels in G are iterated, while the orbitals and the screening stay r²SCAN's."], "by_quantity": ["band gap, least direct gap: evGW₀"], "in_general": "The quasiparticle levels are put back into the Green's function until they reproduce themselves, while the orbitals and the screening stay r²SCAN's. That suits s and p semiconductors, and fails where r²SCAN's bands are poor. Spin–orbit coupling and phonons are left out. On nine simple solids it missed measured gaps, with phonons' effect removed, by 0.1 eV on average and 0.4 at worst. Our DFT code calculates the first step and VASP the further cycles. Our own scripts extrapolate the first step in plane waves and k-points, add the cycles' change, and interpolate onto denser bands."}, "notes": ["evGW₀, by VASP on top of our DFT code's G₀W₀, on the structure that r²SCAN relaxed in our DFT code, without spin–orbit coupling or phonons. The levels in G are iterated, while the orbitals and the screening stay r²SCAN's.", "Convergence: the first step is our DFT code's, extrapolated in its k-mesh and basis. What the cycles add to it is VASP's, on 64 k-points with the screening cut off at 100 eV. The numerical error is about ±0.08 eV, its largest part from the first step's extrapolations."], "structure": {"cell": {"a": 3.61, "c": 3.856}, "sites": [["Li", "1a", 0, 0, 0], ["Li", "2d", "1/3", "2/3", 0.5], ["N", "1b", 0, 0, 0.5]], "relaxed_in": "r²SCAN", "starting_structure": "a measured one from the Crystallography Open Database"}, "values": {"band_gap_by_evGW₀_in_eV": 2.45, "least_direct_gap_by_evGW₀_in_eV": 2.66}, "notes_on_the_results": {"notes": ["Band gap by evGW₀: 2.45 eV, indirect, from A to Γ. The least direct gap is 2.66 eV, at Γ.", "Between the two edge states r²SCAN gives a gap of 1.48 eV, one step of GW from it gives 2.30 and evGW₀ gives 2.45.", "One step keeps only the share Z of the correction, 0.70 at the top and 0.77 at the bottom, and iterating the levels restores part of the rest."], "on_the_method": {"caveats": ["The numerical error is about ±0.08 eV, its largest part from the first step's extrapolations."], "uncertainty_of_the_calculation": {"band gap": "0.08 eV"}}}, "run_times": {"this_calculation": ["Our DFT code, G₀W₀@r²SCAN quasiparticle energies with their ground state, 6 runs (4 atoms): from 2 s (24 k-points, 106 bands, 100 eV screening cutoff) to 6.7 min (24 k-points, 1,459 bands, 600 eV screening cutoff) on 4 vCPUs (AMD EPYC), summing to 11 min.", "Our DFT code, r²SCAN single point with band energies (4 atoms, 294 k-points, bands at 68 k-points): 1 s on 4 vCPUs (AMD EPYC)."]}}